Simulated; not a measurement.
{"formula": "BaWF5", "space_group": "C2/c", "property": "Bader charges", "method": {"name": "r²SCAN+U (U = 3 eV on W), with Bader's analysis of the density", "program": "our DFT code", "known_error": "In our tests on over 100 crystals, our DFT code's and VASP's mean charges of an element differed by 0.01 e in the median, and by about 0.3 e at most, in perchlorates, where our DFT code's match a calculation with all the electrons."}, "notes": ["A Bader charge is not an oxidation state: in a salt it's usually smaller, and in an alloy it also counts how the atoms share the space.", "Our own script averages the atoms' charges, and gives any maximum of the density on a bond between two like atoms of a non-metal or metalloid to those atoms.", "The values leave out spin–orbit coupling.", "The remaining notes are on the crystal's structure and ground state.", "The gap in r²SCAN+U may be too narrow, but a U on Mo or W can also open a gap in a crystal that is really a metal.", "The magnetic orders were compared without spin–orbit coupling, which is strong on W, and can change which is lowest.", "r²SCAN+U can choose the wrong magnetic order, or give one to a crystal that really has none."], "caution": "The crystal's structure or ground state is in some doubt; see the notes after the results.", "values": {"mean_charges_e": {"Ba": 1.76, "W": 2.24, "F": -0.8}, "mean_basin_volumes_Å3": {"Ba": 25.4, "W": 14.7, "F": 17.1}}, "structure": {"cell": {"a": 10.052, "b": 7.317, "c": 8.261, "beta": 114.71}, "sites": [["Ba", "4e", 0, 0.4583, 0.25], ["W", "4a", 0, 0, 0], ["F", "4e", 0, 0.0737, 0.25], ["F", "8f", 0.0097, 0.2822, 0.9743], ["F", "8f", 0.2232, 0.0234, 0.6134]], "relaxed_in": "r²SCAN+U (U = 3 eV on W)", "starting_structure": "a calculated one from the Alexandria database"}, "ground_state": {"method": "r²SCAN+U", "program": "our DFT code", "energy_above_hull_meV_per_atom": 109, "magnetic_order": "antiferromagnetic"}, "notes_on_the_results": {"notes": ["The basins leave out 9% of the cell, where the density is under 0.001 electrons per bohr³.", "The remaining notes are on the crystal's structure and ground state.", "Another structure of this formula, one built by analogy with a form of BaCrF₅, in space group P2_12_12_1, lies 48 meV per atom below the crystal.", "The lowest calculated mixture of competing phases rests on the fitted energy of W, with which that metal's compounds are usually off by 0.1 eV for each of its atoms, and seldom by over 0.3. Alloys and other metal-rich compounds of W are left out in r²SCAN+U, and one of them might lower the mixture."]}, "run_times": {"this_property": ["Our DFT code, r²SCAN+U single point with Bader charges (14 atoms, 144 k-points, spin-polarised): 44 s on 16 vCPUs (AMD EPYC)."]}}